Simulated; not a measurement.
{"formula": "NbCuSi2", "space_group": "P4/nmm", "property": "Bader charges", "method": {"name": "r²SCAN, with Bader's analysis of the density", "program": "our DFT code", "known_error": "In our tests on over 100 crystals, our DFT code's and VASP's mean charges of an element differed by 0.01 e in the median, and by about 0.3 e at most, in perchlorates, where our DFT code's match a calculation with all the electrons."}, "notes": ["Sites are numbered by element in the order of the structure's list, and are given only where an element's atoms differ by 0.05 e or more.", "A Bader charge is not an oxidation state: in a salt it's usually smaller, and in an alloy it also counts how the atoms share the space.", "Our own script averages the atoms' charges, and gives any maximum of the density on a bond between two like atoms of a non-metal or metalloid to those atoms.", "Electrons between the atoms, as in an electride, count as an atom's unless the density has a maximum there."], "structure": {"origin_choice": 2, "cell": {"a": 3.575, "c": 8.738}, "sites": [["Nb", "2c", 0.25, 0.25, 0.2736], ["Cu", "2a", 0.75, 0.25, 0], ["Si", "2b", 0.75, 0.25, 0.5], ["Si", "2c", 0.25, 0.25, 0.8171]], "relaxed_in": "r²SCAN", "starting_structure": "a calculated one from the Alexandria database"}, "values": {"mean_charges_e": {"Nb": 0.96, "Cu": -0.21, "Si": -0.37}, "charges_of_unlike_sites_e": {"Si1": -0.34, "Si2": -0.4}, "mean_basin_volumes_Å3": {"Nb": 13.9, "Cu": 11.7, "Si": 15.1}}, "ground_state": {"method": "r²SCAN", "program": "our DFT code", "energy_above_hull_meV_per_atom": 0, "magnetic_order": "none"}, "run_times": {"this_property": ["Our DFT code, r²SCAN single point with Bader charges (8 atoms, 768 k-points): 26 s on 4 vCPUs (AMD EPYC)."]}}